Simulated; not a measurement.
{"formula": "ZnAl2Te2Se2", "space_group": "P1", "property": "Raman spectrum", "method": {"name": "harmonic modes at Γ, from force constants by displacements in r²SCAN+rVV10, and Born charges and Raman tensors by perturbation theory in r²SCAN, with Placzek's formula for a powder's areas at 532 nm and 300 K, off resonance", "program": "The DFT code, with our own scripts for the modes, their symmetries and their areas", "known_error": "In our tests on 40 insulators, half of 110 measured Raman lines were met within 1.4%, and nine in ten within 7%; the line of largest area was the one that is measured strongest in 8 of 10 crystals (whose spectra we took from memory), and no efficiency was set against a measured one."}, "notes": ["Strongest means of largest area. Widths aren't calculated, and a narrow line may stand taller.", "Only a few kinds of bond are examined in naming a mode's motion, so it may also stretch others.", "Stability away from Γ wasn't calculated.", "The values leave out spin–orbit coupling.", "The remaining notes are on the crystal's structure and ground state.", "The gap in r²SCAN+rVV10 is typically 20 to 30% too narrow, by our tests.", "With spin–orbit coupling a gap in r²SCAN+rVV10 is usually too narrow, so it needn't be nearer the real one than the gap without."], "caution": "Some of these results are doubtful; see the notes after them.", "values": {"lines_allowed_by_symmetry": 18, "strongest_line_cm-1": 123, "strongest_line_percent_of_area": 55, "strongest_line_efficiency_1e-9_per_cm_per_sr": 2400, "total_efficiency_1e-9_per_cm_per_sr": 4300, "lines": [{"frequency_cm-1": 72, "symmetry": "A", "area_percent_of_strongest": 9, "kinetic_energy_and_motion": "Te 53%, Se 22%, Zn 20%"}, {"frequency_cm-1": 74, "symmetry": "A", "area_percent_of_strongest": 15, "kinetic_energy_and_motion": "Te 42%, Se 30%, Zn 24%"}, {"frequency_cm-1": 91, "symmetry": "A", "area_percent_of_strongest": 6, "kinetic_energy_and_motion": "Te 40%, Zn 33%, Se 17%"}, {"frequency_cm-1": 102, "symmetry": "A", "area_percent_of_strongest": 9, "kinetic_energy_and_motion": "Te 62%, Se 18%"}, {"frequency_cm-1": 105, "symmetry": "A", "area_percent_of_strongest": 5, "kinetic_energy_and_motion": "Se 45%, Te 32%, Al 16%"}, {"frequency_cm-1": 121, "symmetry": "A", "area_percent_of_strongest": 12, "kinetic_energy_and_motion": "Se 61%, Te 28%"}, {"frequency_cm-1": 123, "symmetry": "A", "area_percent_of_strongest": 100, "kinetic_energy_and_motion": "Se 60%, Te 39%"}, {"frequency_cm-1": 158, "symmetry": "A", "area_percent_of_strongest": 4, "kinetic_energy_and_motion": "Te 52%, Se 33%"}, {"frequency_cm-1": 176, "symmetry": "A", "area_percent_of_strongest": 3, "kinetic_energy_and_motion": "Zn 55%, Te 33%"}, {"frequency_cm-1": 182, "symmetry": "A", "area_percent_of_strongest": 5, "kinetic_energy_and_motion": "Se 48%, Zn 27%, Te 23%"}, {"frequency_cm-1": 186, "symmetry": "A", "area_percent_of_strongest": 3, "kinetic_energy_and_motion": "Se 60%, Zn 26%"}, {"frequency_cm-1": 202, "symmetry": "A", "area_percent_of_strongest": 2, "kinetic_energy_and_motion": "Se 45%, Zn 45%; stretches Zn–Se"}, {"frequency_cm-1": 290, "symmetry": "A", "area_percent_of_strongest": 1, "kinetic_energy_and_motion": "Al 83%"}, {"frequency_cm-1": 314, "symmetry": "A", "area_percent_of_strongest": "<1", "kinetic_energy_and_motion": "Al 83%; stretches Al–Se"}, {"frequency_cm-1": 318, "symmetry": "A", "area_percent_of_strongest": 1, "kinetic_energy_and_motion": "Al 81%; stretches Al–Se"}, {"frequency_cm-1": 341, "symmetry": "A", "area_percent_of_strongest": 1, "kinetic_energy_and_motion": "Al 86%; stretches Al–Se"}, {"frequency_cm-1": 345, "symmetry": "A", "area_percent_of_strongest": 1, "kinetic_energy_and_motion": "Al 85%; stretches Al–Se"}, {"frequency_cm-1": 364, "symmetry": "A", "area_percent_of_strongest": "<1", "kinetic_energy_and_motion": "Al 88%; stretches Al–Se"}], "optical_modes_by_where_symmetry_allows_them": {"Raman and infrared": "18A"}, "mean_electronic_permittivity": 6.59}, "structure": {"cell": {"a": 5.733, "b": 5.808, "c": 6.93, "alpha": 113.56, "beta": 114.03, "gamma": 90.07}, "sites": [["Zn", "1a", 0, 0, 0], ["Al", "1a", 0.502, 0.4652, 0.0053], ["Al", "1a", 0.726, 0.2356, 0.5032], ["Te", "1a", 0.1307, 0.6093, 0.7305], ["Te", "1a", 0.8967, 0.8536, 0.275], ["Se", "1a", 0.3724, 0.3689, 0.259], ["Se", "1a", 0.6094, 0.1067, 0.7481]], "relaxed_in": "r²SCAN+rVV10", "starting_structure": "a calculated one from the Open Quantum Materials Database"}, "ground_state": {"method": "r²SCAN+rVV10", "program": "dft", "energy_above_hull_meV_per_atom": 17, "magnetic_order": "none"}, "notes_on_the_results": {"notes": ["In the vibration at 123 cm⁻¹, with the largest move of an atom taken as 0.1 Å, the first-order changes of length include +0.02 to +0.03 Å for Al–Se (2.41 Å long), +0.03 to +0.04 Å for Zn–Se (2.48 Å long), +0.02 to +0.03 Å for Al–Te (2.61 to 2.62 Å long) and +0.03 to +0.04 Å for Zn–Te (2.63 to 2.64 Å long).", "For the three strongest lines, the sites with at least 15% of the kinetic energy are: Se1 (33%), Se2 (28%), Te2 (20%) and Te1 (19%) in the A line at 123 cm⁻¹; Zn (24%), Te1 (22%), Te2 (20%) and Se1 (16%) in the A line at 74 cm⁻¹; Se2 (33%) and Se1 (28%) in the A line at 121 cm⁻¹. An element's sites are numbered in the structure's order.", "With a least direct gap of only 2.38 eV in r²SCAN+rVV10, the Raman strengths are rough, and in our test a gap of 1.2 eV gave ZnO the wrong strongest line. They grow fast as a gap narrows, so any error in the gap shows in them, and a laser of 2.33 eV that is near the real gap, or above it, gives other strengths, by resonance.", "Polar modes are given at their transverse frequencies, with only the Raman area that is scattered within about 15 cm⁻¹ of those. Their longitudinal and oblique waves scatter at other frequencies, up to 375 cm⁻¹, and are left out of the lines, the total and the shares."]}, "run_times": {"this_property": ["r²SCAN+rVV10 finite-difference Γ-point phonons with their ground state (7 atoms, 96 k-points): 2.2 min on 16 vCPUs (Intel Xeon).", "r²SCAN DFPT permittivity and Born charges with their ground state (7 atoms, 96 k-points, 180-point k-mesh for the density and further k-points of its own for the field's response): 61 s on 16 vCPUs (AMD EPYC).", "r²SCAN DFPT Raman tensors and χ⁽²⁾ with their ground state (7 atoms, 4×4×4 k-mesh, 294-point k-mesh for the density and further k-points of its own for the field's response): 5.5 min on 16 vCPUs (AMD EPYC).", "Together these used 2.3 vCPU-hours."]}}